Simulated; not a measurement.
{"formula": "ZnSiO3", "space_group": "R-3", "property": "electric field gradients and quadrupole couplings", "method": {"name": "r²SCAN", "program": "dft", "known_error": "In our tests on 74 crystals, 83 quadrupole couplings of various elements lay typically 10% from the measured ones, and within 25% four times in five, though small ones can be far off."}, "notes": ["The gradients are for atoms at rest. Vzz is the tensor's principal value of largest size. A coupling is the size of eQVzz/h, for the isotope's tabulated quadrupole moment Q (Stone, IAEA, INDC(NDS)-0833, 2021).", "The remaining notes are on the crystal's structure and ground state.", "The gap in r²SCAN is typically 20 to 30% too narrow, by our tests."], "values": {"sites": {"Zn": {"Vzz_1e21_V_per_m2": 3.41, "asymmetry": 0.0, "Vzz_axis": "along c", "isotope": "67Zn", "quadrupole_coupling_size_MHz": 10.0, "highest_NQR_line_MHz": 3.01}, "Si": {"Vzz_1e21_V_per_m2": 0.49, "asymmetry": 0.0}, "O": {"Vzz_1e21_V_per_m2": -6.17, "asymmetry": 0.31, "isotope": "17O", "quadrupole_coupling_size_MHz": 3.82, "highest_NQR_line_MHz": 1.12}}}, "structure": {"cell": {"a": 4.748, "c": 13.774}, "sites": [["Zn", "6c", 0, 0, 0.132], ["Si", "6c", 0, 0, 0.3397], ["O", "18f", 0.0091, 0.3816, 0.9281]], "relaxed_in": "r²SCAN", "starting_structure": "a calculated one from the Open Quantum Materials Database"}, "ground_state": {"method": "r²SCAN", "program": "dft", "energy_above_hull_meV_per_atom": 115, "magnetic_order": "none"}, "notes_on_the_results": {"notes": ["The remaining notes are on the crystal's structure and ground state.", "Another structure of this formula, a measured one (COD 2106565) in space group C2/c, lies 88 meV per atom below the crystal."]}, "run_times": {"this_property": ["r²SCAN single point with electric field gradients (10 atoms, 448 k-points): 7 s on 4 vCPUs (AMD EPYC)."]}}